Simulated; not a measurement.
{"step": "Ir(CF3C(O)CC(CF3)O)(CO)2* → Ir(CO)2* + CF3C(O)CC(CF3)O*", "face": "Ir(100)", "about": "Part of a network of reactions for the thermal atomic layer deposition of Ir on itself. The slab was cut from the crystal at rev-vdW-DF2's lattice (a = 3.859 Å), and is 7.7 Å thick, with its lowest 60% of atoms held. In rev-vdW-DF2 its surface energy is 22% above that of the lowest face that was tried, (111). In rev-vdW-DF2's tests of this slab with Cl, CO and an adatom, a finer k-mesh than the energies' moved an energy of adsorption by up to 0.009 eV (0.5%), a wider cell (where the site was the same) by 0.02 eV (0.9%), and more held layers by 0.06 eV (3.3%), where the percentages are of those energies' mean size. This face is as it was cut. A real clean Ir(100) takes on a denser, nearly hexagonal top layer, which many adsorbates undo, and which wasn't calculated.", "method": "Plane-wave PAW DFT in our DFT code. rev-vdW-DF2 made the structures and vibrations, from starts that learned potentials proposed, and r²SCAN+rVV10, optB88-vdW and RPBE are single points on those structures. optB88-vdW is close kin to rev-vdW-DF2, so their agreement shows little, and RPBE has no dispersion, so it binds large fragments too weakly. A star marks what is adsorbed. Each fragment is alone in its cell on a clean face, where a film that grows is crowded and rough. Energies are electronic, with no zero-point energy unless they say so. The slab is Ir125, with its lowest 75 atoms held, in a cell of 1.86 nm² by 25 Å, with a dipole correction. Its k-mesh is 2×2 shifted for structures and 3×3 shifted for energies, which are extrapolated from a Gaussian smearing of 0.2 eV. Each energy had a search for lower electronic states. rev-vdW-DF2's also tested for a magnet, and the other methods have spin only where it found one. Wavenumbers are with the slab held still, so by the reduced mass the stretch of a bond to one of its atoms is too low, by up to about half where that atom is much the lighter. Reactants and products are each at their lowest found, and apart, from runs that aren't among those timed here. Atoms count as bonded within 1.22 times the sum of their covalent radii plus 0.1 Å, and hollows of different stacking aren't told apart.", "search": "The learned potential PET-MAD began 32 scans, and refined the lowest, which it also tried at 24 other places. Another learned potential climbed from 32 copies of the lowest tops. DFT tried 2 of the lowest paths, and a lower one may exist. Moves between sites and conformers are taken to be faster than the step. One calculator jumped between all these structures, which is the likely cause of any warning on its trajectory's energy.", "known_errors": ["Against 15 barriers of small molecules on Ru, Rh, Ir and NiAl, derived from measurements (three are those of functionals that match molecular beams, one of them RPBE), the mean absolute error was 0.41 eV (46% of the mean size) in rev-vdW-DF2, 0.50 (55%) in r²SCAN+rVV10, 0.35 (39%) in optB88-vdW and 0.16 (18%) in RPBE. On average rev-vdW-DF2 put the 7 from the gas 0.56 eV (77%) too low, the 5 splittings on the surface 0.29 eV (31%) too low and the 3 recombinations 0.28 eV (22%) too high. In rev-vdW-DF2, 29 differences between them of over 0.2 eV (0.87 on average) were 58% off, and 86% had the right sign. So rev-vdW-DF2 missed our pass mark (0.2 eV and 25%, with differences under 50% off and 85% right in sign). RPBE met it. Trends between faces are barely tested. No measured case had a halogen, a precursor or a large ligand, or was on Mo or a silicide.", "In all 26 whole reactions that were checked against tabulated enthalpies (of metal halides, carbonyls and RuO₄), all four methods put the way from the gaseous precursor to the film too far uphill, by a mean 1.6 to 1.9 eV a molecule (47% to 57% of the mean size). Their spread doesn't show this error, and how it's shared among the steps is unknown.", "A random 162 steps were searched again on PET-MAD alone, about three times as hard and from another seed. In rev-vdW-DF2 its top was over 0.1 eV lower (about 14% of a typical barrier) in 24, and that much higher in 11. Only 10 of the lower ones were converged saddles that lead to the products, and those were at most 0.5 eV lower.", "As a test of the program alone, VASP made r²SCAN+rVV10 single points on the same structures for 1099 steps of smaller fragments without spin. Its barriers differed from our DFT code's by a mean 0.004 eV (0.6% of their mean size), and by at most 0.03."], "outcome": "The top is a saddle that was converged on DFT's forces, with a negative curvature along its mode. DFT relaxations from its two sides gave the structures before and after it. Those could stop at 0.05 eV/Å, so either may be a shelf and no true minimum.", "top_above_the_reactants_eV": {"rev-vdW-DF2": 0.2, "r²SCAN+rVV10": 0.21, "optB88-vdW": 0.17, "RPBE": 0.15, "range": "0.06 eV, 33% of their mean size (0.04 eV without RPBE)"}, "reaction_energy_eV": {"rev-vdW-DF2": -0.46, "r²SCAN+rVV10": -0.61, "optB88-vdW": -0.4, "RPBE": -0.57, "range": "0.21 eV, 41% of their mean size (0.21 eV without RPBE)", "signs": "agree"}, "rates": {"about": "By transition-state theory, at kT/h over the highest in free energy of the top and the two sides, with no tunnelling, diffusion or count of equivalent paths. Where two fragments meet, a constant is per site, and is to be multiplied by both coverages. The adsorbate's atoms vibrate harmonically on a rigid slab, with imaginary modes and those under 50 cm⁻¹ raised to that, which understates the entropy of what is loosely bound.", "°C": [200, 300, 400], "forward": {"rev-vdW-DF2_zero_point_change_to_the_top_eV": -0.02, "rev-vdW-DF2_prefactor_over_the_top_at_300_°C_per_s": "7.7e+12", "log10_rate_constant_per_s": {"rev-vdW-DF2": [10.9, 11.3, 11.6], "r²SCAN+rVV10": [10.9, 11.2, 11.5], "optB88-vdW": [11.2, 11.5, 11.8], "RPBE": [11.5, 11.8, 11.9], "range": [0.6, 0.6, 0.4], "range_without_RPBE": [0.3, 0.3, 0.3]}}, "backward": {"rev-vdW-DF2_zero_point_change_to_the_top_eV": 0.0, "rev-vdW-DF2_prefactor_over_the_top_at_300_°C_per_s": "7.3e+11", "log10_rate_constant_per_s": {"rev-vdW-DF2": [4.8, 6.1, 6.9], "r²SCAN+rVV10": [3.2, 4.7, 5.8], "optB88-vdW": [5.7, 6.8, 7.5], "RPBE": [4.2, 5.5, 6.5], "range": [2.5, 2.1, 1.7], "range_without_RPBE": [2.5, 2.1, 1.7]}}}, "in_rev-vdW-DF2": {"apart": {"Ir(CF3C(O)CC(CF3)O)(CO)2*": "Ir to 4 Ir; O to 1 Ir; C to 1 Ir (×2); O to 2 Ir", "Ir(CO)2*": "Ir to 4 Ir", "CF3C(O)CC(CF3)O*": "O to 2 Ir (×2); C to 1 Ir (×2); C to 2 Ir"}, "along_the_path": {"before": {"eV_against_the_top_on_the_structures_mesh": -0.19, "parting_Ir1–C8_Å": 2.21, "bonded": "Ir to 4 Ir; O to 1 Ir; C to 1 Ir (×2); O to 2 Ir"}, "top": {"eV_against_the_top_on_the_structures_mesh": 0.0, "parting_Ir1–C8_Å": 2.75, "bonded": "Ir to 4 Ir; O to 1 Ir; C to 2 Ir; C to 1 Ir; O to 2 Ir"}, "after": {"eV_against_the_top_on_the_structures_mesh": -0.09, "parting_Ir1–C8_Å": 3.22, "bonded": "Ir to 4 Ir; O to 1 Ir; C to 2 Ir; C to 1 Ir; O to 2 Ir"}}, "at_the_top": {"bonds_to_the_slab_Å": {"Ir1–Ir(s)": [2.67, 2.69, 2.73, 2.75], "O6–Ir(s)": [2.06], "C8–Ir(s)": [2.04, 2.43], "C9–Ir(s)": [2.19], "O10–Ir(s)": [2.07, 2.26]}, "own_bonds_Å": {"Ir1–C2": 1.89, "C2–O3": 1.15, "Ir1–C4": 1.88, "C4–O5": 1.15, "O6–C7": 1.28, "C7–C8": 1.44, "C8–C9": 1.46, "C9–O10": 1.41, "C9–C11": 1.54, "C11–F12": 1.35, "C11–F13": 1.35, "C11–F14": 1.35, "C7–C15": 1.54, "C15–F16": 1.35, "C15–F17": 1.34, "C15–F18": 1.35}, "bader_charge_e": -0.93, "bader_charges_e": {"Ir1": 0.34, "C2": 0.98, "O3": -1.08, "C4": 0.97, "O5": -1.08, "O6": -1.01, "C7": 0.79, "C8": -0.21, "C9": 0.43, "O10": -0.92, "C11": 1.78, "F12": -0.63, "F13": -0.64, "F14": -0.61, "C15": 1.8, "F16": -0.61, "F17": -0.63, "F18": -0.61}, "work_function_eV": {"clean": 5.81, "with_it": 5.97}, "d_band_centre_of_the_bonded_atoms_when_clean_eV": -2.03, "largest_move_of_a_slab_atom_Å": 0.16, "wavenumbers_cm-1": "110i 36 47 52 57 62 69 71 83 87 90 96 130 139 153 171 177 214 247 271 283 357 386 408 411 422 444 472 483 485 494 496 501 513 568 576 634 658 688 692 755 820 967 1041 1075 1082 1117 1141 1151 1218 1309 1354 1996 2030", "structure_Å": "Ir1 0.00 0.00 1.93; C2 -1.35 -0.46 3.17; O3 -2.20 -0.68 3.92; C4 0.90 1.26 2.99; O5 1.39 2.08 3.65; O6 3.60 -1.67 2.09; C7 2.48 -2.04 2.59; C8 1.33 -2.40 1.79; C9 0.30 -3.42 1.95; O10 -1.02 -3.07 1.63; C11 0.26 -4.39 3.14; F12 1.50 -4.66 3.59; F13 -0.32 -5.57 2.82; F14 -0.46 -3.88 4.16; C15 2.51 -1.92 4.13; F16 3.00 -0.70 4.46; F17 1.30 -2.04 4.68; F18 3.33 -2.85 4.67; Ir(s) -1.42 -1.44 0.11; Ir(s) -1.42 1.28 0.05; Ir(s) 1.32 -1.44 -0.01; Ir(s) 1.34 1.28 0.00; Ir(s) 4.05 -1.49 0.09; Ir(s) 1.31 -4.20 0.16; Ir(s) -1.46 -4.31 0.03"}}, "notes": ["Whatever has over nine atoms other than H is in a wider cell than the rest. Each energy is taken against its own cell's clean slab."], "run_times": ["a search for a fragment's poses with the learned potential PET-MAD (143 atoms): 1,511 s on 16 vCPUs (AMD EPYC).", "a search for a step's saddles with the learned potential PET-MAD (143 atoms): 2,144 s on 16 vCPUs (Intel Xeon).", "rev-vdW-DF2 search for a saddle and its ends in our DFT code, with the learned potential PET-MAD choosing the steps (143 atoms): 1,646 s on 16 vCPUs (Intel Xeon).", "rev-vdW-DF2 relaxation of a slab in our DFT code (125 atoms): 186 s on 16 vCPUs (Intel Xeon).", "a run of our DFT code that needed more memory, 2 runs (125 to 143 atoms): 450 to 697 s each on 16 vCPUs (Intel Xeon).", "rev-vdW-DF2 single point on a slab in our DFT code, with a search for lower electronic states, 2 runs (125 to 143 atoms): 426 to 863 s each on 32 vCPUs (AMD EPYC, Intel Xeon).", "r²SCAN+rVV10 single point on a slab in our DFT code, with a search for lower electronic states, 2 runs (125 to 143 atoms): 405 to 1,003 s each on 16 vCPUs (AMD EPYC, Intel Xeon).", "optB88-vdW single point on a slab in our DFT code, with a search for lower electronic states, 2 runs (125 to 143 atoms): 155 to 202 s each on 16 vCPUs (AMD EPYC).", "RPBE single point on a slab in our DFT code, with a search for lower electronic states, 2 runs (125 to 143 atoms): 189 to 231 s each on 16 vCPUs (AMD EPYC, Intel Xeon).", "rev-vdW-DF2 single point on a slab in our DFT code, with a search for lower electronic states (125 atoms): 291 s on 16 vCPUs (Intel Xeon).", "searches for saddles and their ends with a learned potential, and not DFT (143 atoms): 40 s on one shared H100.", "rev-vdW-DF2 force constants of an adsorbate by finite differences in our DFT code, 3 runs (143 atoms): 2,443 to 3,404 s each on 16 vCPUs (Intel Xeon)."]}